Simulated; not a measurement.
{"formula": "Zr5Pb3", "space_group": "P6_3/mcm", "property": "relaxed structure and ground state", "method": {"name": "PBEsol", "program": "dft", "in_general": "The crystal is relaxed with density functional theory in a plane-wave PAW code, using PBEsol, a GGA functional, with spin. DFT starts from a learned potential's guess (PET-MAD or PET-OMat) where that lies near the starting structure, and from the starting structure too where the guess goes far. A few collinear magnetic orders are tried wherever a moment survives, and the relaxation keeps the starting symmetry unless such an order lowers it. All this is at 0 K, for perfectly ordered crystals, without zero-point energy, spin–orbit coupling, a Hubbard U or long-range dispersion forces."}, "structure": {"cell": {"a": 8.548, "c": 5.795}, "sites": [["Zr", "4d", "1/3", "2/3", 0], ["Zr", "6g", 0.2463, 0, 0.25], ["Pb", "6g", 0.609, 0, 0.25]], "relaxed_in": "PBEsol", "starting_structure": "a measured one from the Crystallography Open Database", "before_relaxation": {"space_group": "P6_3/mcm", "cell": {"a": 8.529, "c": 5.852}, "sites": [["Zr", "4d", "1/3", "2/3", 0], ["Zr", "6g", 0.25, 0, 0.25], ["Pb", "6g", 0.61, 0, 0.25]]}}, "values": {"volume_Å3_per_atom": 22.92, "density_g_per_cm3": 9.76, "formation_energy_eV_per_atom": -0.33, "band_gap_eV": 0.0, "magnetic_order": "none"}, "measured": ["Measured at an unlisted temperature: a = 8.529 Å and c = 5.852 Å (Monatshefte für Chemie 84, 169, 1953; COD 1522609). The relaxed volume is 0.5% smaller. In the measured cell, the relaxed fractional coordinates put every atom within 0.04 Å of its measured place."], "notes_on_the_results": {"notes": ["Relaxed Zr₅Pb₃: space group P6_3/mcm, 16 atoms in the primitive cell, 22.92 Å³ per atom, 9.76 g/cm³", "Neighbours: Zr1 has 8 Zr (2 at 2.90 and 6 at 3.59 Å) and 6 Pb at 3.01 Å. Zr2 has 5 Pb (2 at 2.93, 1 at 3.10 and 2 at 3.15 Å) and 10 Zr (4 at 3.58, 4 at 3.59 and 2 at 3.65 Å). Pb has 9 Zr at 2.93 to 3.15 Å and 2 Pb at 3.44 Å.", "Formation energy: −0.330 eV per atom, from hcp Zr (space group P6_3/mmc) and fcc Pb (space group Fm-3m).", "Magnetism: no moments. No lower state came from starting with parallel or opposed spins.", "Band gap (PBEsol): none, so it is a metal. The density of states at the Fermi level, averaged over about 0.1 eV, is 0.59 per eV per atom."]}, "run_times": {"this_calculation": ["PBEsol single point, 10 runs (16 atoms): from 11 s (96 k-points, light settings) to 42 s (96 k-points, spin-polarised, light settings) on 4 vCPUs (Intel Xeon), summing to 3.7 min.", "PBEsol single point, 2 runs (16 atoms, 96 k-points, spin-polarised, light settings): 15 to 39 s each on 16 vCPUs (AMD EPYC).", "PBEsol relaxation (16 atoms, 175 k-points, 5 steps): 7 s on 16 vCPUs (AMD EPYC).", "PBEsol single point with band energies (16 atoms, 175 k-points, bands at 78 k-points): 13 s on 16 vCPUs (AMD EPYC).", "Together these used 35 vCPU-minutes."]}}